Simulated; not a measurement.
{"formula": "AgGaTeSe", "space_group": "I2_12_12_1", "property": "large polarons", "method": {"name": "r²SCAN+rVV10, by Fröhlich's model and Feynman's solution of it, from the band masses, the Born charges and the vibrations at Γ, with the response to a field in r²SCAN", "program": "dft", "known_error": "In our tests on six simple semiconductors and halides, the electrons' coupling lay within 20% of the value that follows from measurements in five (listed by Devreese, arXiv:cond-mat/0004497) and was half of it in CuCl (whose measured phonon we took from memory), and holes, edges of d or f bands and compounds of Pb, Bi or Po weren't tested."}, "notes": ["Spin–orbit coupling is left out. Where an edge is made of the levels of Te or Se, other than s levels, it can change that carrier's mass severalfold, and the other values change with the mass.", "Masses are in electron masses, at the polar phonons' energy from each band edge, and α is the Fröhlich coupling. The model leaves out short-range forces, which can trap a carrier whatever its α.", "The remaining notes are on the crystal's structure and ground state.", "r²SCAN+rVV10 puts Cu's and Ag's filled d levels too high, so such a compound's gap is typically 0.6 to 1.1 eV too narrow, and can close.", "With spin–orbit coupling a gap in r²SCAN+rVV10 is usually too narrow, so it needn't be nearer the real one than the gap without."], "caution": "Some of these results are doubtful; see the notes after them.", "structure": {"cell": {"a": 6.056, "b": 6.284, "c": 11.436}, "sites": [["Ag", "4c", 0, 0.25, 0.1086], ["Ga", "4c", 0, 0.25, 0.6192], ["Te", "4a", 0.7381, 0, 0.25], ["Se", "4b", 0.25, 0.9623, 0]], "relaxed_in": "r²SCAN+rVV10", "starting_structure": "a calculated one from the Materials Project"}, "values": {"electron_frohlich_coupling": null, "electron_polaron_binding_meV": null, "electron_polaron_mass_m_e": null, "hole_frohlich_coupling": null, "hole_polaron_binding_meV": null, "hole_polaron_mass_m_e": null, "mean_longitudinal_polar_phonon_meV": null}, "ground_state": {"method": "r²SCAN+rVV10", "program": "dft", "energy_above_hull_meV_per_atom": 15, "magnetic_order": "none"}, "notes_on_the_results": {"notes": ["A polar vibration is so soft that the coupling depends on small errors in the forces. The lowest polar one lies at 16 cm⁻¹, and its kinetic energy is 61% Ag, 23% Te and 11% Se. Adding (2.5 meV)² to the square of each vibration's energy changes the coupling by more than our limit of 8%.", "ε∞ is 8.82 and ε₀ is 11.4, and 1/ε∞ − 1/ε₀, as a mean over directions, is 0.0259. The longitudinal polar modes that screen most lie between 16 and 31 meV. Of all this, only ε∞ counts as a value.", "Electrons, at Γ: the conductivity mass is 0.089, and α uses ⟨√m⟩² = 0.090. Summed over the polar modes, α is 0.20, and with a mean phonon of 22 meV the length √(ħ/2mω) is 43.9 Å. The polaron is bound by 4.5 meV, and its mass is 0.093. None of these numbers for the electrons counts as a value, since they rest on that soft vibration.", "Holes, at Γ: the conductivity mass is 0.29, and α uses ⟨√m⟩² = 0.40. Summed over the polar modes, α is 0.43, and with a mean phonon of 22 meV the length √(ħ/2mω) is 20.8 Å. The polaron is bound by 9.5 meV, and its mass is 0.32. With the band's anisotropy, the coupling is taken to add to the polaron's mass as α = 0.67 would in a round band. By direction and band, the masses run from about 0.085 to 0.90 or more, so one mass stands for them only roughly. None of these numbers for the holes counts as a value, since they rest on that soft vibration.", "The lowest vibration at Γ, at 16 cm⁻¹, is too near zero to tell whether the crystal would distort.", "With so narrow a calculated gap, ε∞ and a light band's mass can be far off, and the polarons' values with them."]}, "run_times": {"this_property": ["r²SCAN+rVV10 finite-difference Γ-point phonons with their ground state (8 atoms, 5×5×5 k-mesh): 2.9 min on 4 vCPUs (AMD EPYC 9R45).", "r²SCAN DFPT permittivity and Born charges with their ground state (8 atoms, 5×5×5 k-mesh, 7×7×7 k-mesh for the density and further k-points of its own for the field's response): 1.9 min on 16 vCPUs (AMD EPYC).", "r²SCAN+rVV10 single point with band energies (8 atoms, 5×5×5 k-mesh, bands at 56 k-points): 29 s on 4 vCPUs (AMD EPYC).", "Together these used 44 vCPU-minutes."]}}